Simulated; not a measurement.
{"formula": "TaPd12Zn3", "space_group": "P4/mmm", "property": "electric field gradients and quadrupole couplings", "method": {"name": "r²SCAN", "program": "our DFT code", "known_error": "In our tests on 74 crystals, 83 quadrupole couplings of various elements lay typically 10% from the measured ones, and within 25% four times in five, though small ones can be far off."}, "notes": ["The gradients are for atoms at rest. Vzz is the tensor's principal value of largest size. A coupling is the size of eQVzz/h, for the isotope's tabulated quadrupole moment Q (Stone, IAEA, INDC(NDS)-0833, 2021). A site's number counts its element's sites in the structure's order.", "Spin–orbit coupling is left out, which can move the gradients at and beside Ta. In our tests it moved some heavy elements' by next to nothing, and Bi's in Bi₂Se₃ by over half."], "caution": "Some of these results are doubtful; see the notes after them.", "structure": {"cell": {"a": 3.895, "c": 15.528}, "sites": [["Ta", "1a", 0, 0, 0], ["Pd", "1c", 0.5, 0.5, 0], ["Pd", "1d", 0.5, 0.5, 0.5], ["Pd", "2h", 0.5, 0.5, 0.2498], ["Pd", "4i", 0, 0.5, 0.124], ["Pd", "4i", 0, 0.5, 0.3762], ["Zn", "1b", 0, 0, 0.5], ["Zn", "2g", 0, 0, 0.2554]], "relaxed_in": "r²SCAN", "starting_structure": "a calculated one from the Alexandria database"}, "values": {"sites": {"Ta": {"Vzz_1e21_V_per_m2": -1.66, "asymmetry": 0.0, "isotope": "181Ta", "quadrupole_coupling_size_MHz": 127, "highest_NQR_line_MHz": 27.3}, "Pd1": {"Vzz_1e21_V_per_m2": -9.43, "asymmetry": 0.0, "isotope": "105Pd", "quadrupole_coupling_size_MHz": 150, "highest_NQR_line_MHz": 45.1}, "Pd2": {"Vzz_1e21_V_per_m2": 0.65, "asymmetry": 0.0, "isotope": "105Pd", "quadrupole_coupling_size_MHz": 10.4, "highest_NQR_line_MHz": 3.11}, "Pd3": {"Vzz_1e21_V_per_m2": -2.09, "asymmetry": 0.0, "isotope": "105Pd", "quadrupole_coupling_size_MHz": 33.3, "highest_NQR_line_MHz": 9.99}, "Pd4": {"Vzz_1e21_V_per_m2": -7.11, "asymmetry": 0.03, "isotope": "105Pd", "quadrupole_coupling_size_MHz": 113, "highest_NQR_line_MHz": 34.0}, "Pd5": {"Vzz_1e21_V_per_m2": 0.52, "asymmetry": 0.87, "isotope": "105Pd", "quadrupole_coupling_size_MHz": 8.34, "highest_NQR_line_MHz": 2.25}, "Zn1": {"Vzz_1e21_V_per_m2": -0.02}, "Zn2": {"Vzz_1e21_V_per_m2": 0.49, "asymmetry": 0.0, "Vzz_axis": "along c", "isotope": "67Zn", "quadrupole_coupling_size_MHz": 1.44, "highest_NQR_line_MHz": 0.433}}}, "ground_state": {"method": "r²SCAN", "program": "our DFT code", "energy_above_hull_meV_per_atom": 49, "magnetic_order": "none"}, "notes_on_the_results": {"notes": ["At Zn1, a coarser mesh of k-points changes the gradient by 60%.", "The gradient at Pd1, Pd2, Pd3, Pd4 and Pd5 is what is left of large parts that cancel. In our repeats of gradients over 0.3 × 10²¹ V/m² that passed our other checks, our DFT code's and VASP's sizes differed by over a quarter at 3 of 36 sites of Pd and 12 of 55 of Pt.", "At Ta, Pd1, Pd2, Pd3, Pd4 and Pd5, a coarser mesh of k-points may change the gradient by up to a quarter, or by 0.04 × 10²¹ V/m² where it is small.", "At Zn1 the asymmetry comes out as 0.00, with Vzz along c, and 67Zn's coupling and highest NQR line as 0.049 and 0.015 MHz. Only Vzz is given as a value, and it shows only that the gradient is near zero, since in a metal so small a one may be mostly the k-mesh's noise.", "Where the asymmetry is near 1, Vzz's sign and axis say little."]}, "run_times": {"this_property": ["Our DFT code, r²SCAN single point with electric field gradients (16 atoms, 768 k-points): 10 s on 16 vCPUs (AMD EPYC).", "Our DFT code, r²SCAN single point with electric field gradients (16 atoms, 392 k-points): 67 s on 4 vCPUs (Intel Xeon).", "Together these used 7.1 vCPU-minutes."]}}